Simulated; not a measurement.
{"formula": "BaMn4O8", "space_group": "I4/m", "property": "relaxed structure and formation energy", "method": {"name": "r²SCAN", "program": "dft", "known_error": "On oxides and halides in our tests, it missed measured formation enthalpies by 0.07 eV per atom and volumes by 1% on average. Its competing phases and elements may have used any of our builds. Put on one zero, their energies agreed within 0.13 meV per atom in nine of ten, but about one magnetic run in fifty ended in another state."}, "notes": ["A learned potential took the relaxation's first steps, and DFT finished it. No distortion of lower symmetry was looked for, except any that an order of spins or orbitals brings, so the crystal may be unstable against one.", "The hull is built from a list of measured and predicted phases of these elements, in the same method. Most of those were relaxed by a learned potential and then loosely by DFT, which in a few left the potential's cell as it was.", "In our tests the cohesive energies of 22 transition metals missed by 0.4 eV per atom on average, and a compound carries its elements' errors in proportion.", "The states at the Fermi level are averaged over about 0.1 eV.", "A label such as O1 counts that element's sites, in the structure's order.", "The formation energy is relative to bcc Ba, antiferromagnetic δ-Mn (lower in r²SCAN than its usual form) and O₂ molecules.", "The relaxed crystal is itself among the listed phases, one from the Materials Project.", "Without a U, r²SCAN can turn an insulating oxide or halide with moments into a metal.", "r²SCAN can give a metal moments that are too large, or that the real one lacks, and can choose the wrong order."], "values": {"formation_energy_eV_per_atom": -2.233, "energy_above_hull_meV_per_atom": 61, "cohesive_energy_eV_per_atom": 5.13, "band_gap_eV": 0.0, "states_at_fermi_level_per_eV_per_atom": 0.2, "unenhanced_sommerfeld_coefficient_mJ_per_K2_per_mol_of_atoms": 0.46, "density_g_per_cm3": 5.68, "volume_Å3_per_atom": 10.91, "magnetic_order": "antiferromagnetic", "kind_of_order_is_decided_in_this_method": true, "net_moment_μB_per_formula_unit": 0.0, "dimensions_of_bonding": 3, "is_polar": false, "nearest_neighbours_Å": {"Mn–O": 1.86, "Ba–O": 2.82}, "neighbours": {"Ba": "12 O (8 at 2.82 and 4 at 3.22 Å) and 2 Ba at 3.09 Å", "Mn": "6 O at 1.86 to 2.06 Å [MnO₆ octahedron, uneven bonds, angles 79 to 105°]", "O1": "3 Mn (1 at 1.86 and 2 at 1.94 Å) and 1 Ba at 3.22 Å", "O2": "3 Mn (1 at 1.92 and 2 at 2.06 Å) and 2 Ba at 2.82 Å"}, "shortest_distances_of_other_pairs_Å": {"Mn–Mn": 2.94, "Ba–Mn": 3.53}, "lowest_mixture_of_other_formulas": [{"formula": "BaMn8O16", "space_group": "P-1", "share_of_atoms": 0.524, "formation_energy_eV_per_atom": -2.198, "structure_is_by_analogy": true}, {"formula": "BaMnO3", "space_group": "P6_3mc", "share_of_atoms": 0.28, "formation_energy_eV_per_atom": -2.62, "structure_is_from": "the Materials Project"}, {"formula": "Mn3O4", "space_group": "I4_1/amd", "share_of_atoms": 0.196, "formation_energy_eV_per_atom": -2.083}], "energy_above_that_mixture_meV_per_atom": 61}, "measured": ["Measured on Ba2Mn8O16 (hollandite): density 4.9 g/cm³."], "structure": {"cell": {"a": 9.586, "c": 3.087}, "sites": [["Ba", "2a", 0, 0, 0], ["Mn", "8h", 0.1519, 0.3358, 0], ["O", "8h", 0.0419, 0.6667, 0], ["O", "8h", 0.3058, 0.6506, 0]], "relaxed_in": "r²SCAN", "before_relaxation": {"source": "a calculated one from the Materials Project", "space_group": "C2/m", "cell": {"a": 13.752, "b": 3.163, "c": 9.67, "beta": 133.9}, "sites": [["Ba", "2a", 0, 0, 0], ["Mn", "4i", 0.149, 0, 0.483], ["Mn", "4i", 0.3375, 0, 0.184], ["O", "4i", 0.0422, 0, 0.7219], ["O", "4i", 0.302, 0, 0.9486], ["O", "4i", 0.3426, 0, 0.3848], ["O", "4i", 0.3462, 0, 0.6554]]}}, "notes_on_the_results": {"notes": ["In r²SCAN+U the crystal comes out ferromagnetic instead.", "The crystal's relaxation began in space group C2/m with 13 atoms in the primitive cell, and ended within 0.03 Å of the higher symmetry of space group I4/m.", "Through its 12 O, Ba shares faces with 2 Ba and 4 Mn, edges with 8 Mn, and corners with 8 Mn. Through its 6 O, Mn shares a face with 1 Ba, edges with 2 Ba and 4 Mn, and corners with 2 Ba and 4 Mn (Mn–O–Mn 127°).", "Another structure of this formula, one from the Materials Project in space group P1, lies 37 meV per atom below the crystal. That structure has a formation energy of −2.270 eV per atom and 12.1 Å³ per atom, and is listed with 78 atoms in its primitive cell. On its own mesh of k-points, that structure's gap is zero in r²SCAN (a full calculation may find another magnetic order, and a gap that differs by about 1 eV)."]}, "run_times": {"relaxation_and_ground_state": ["r²SCAN single point, 12 runs: from 8 s (13 atoms, 192 k-points, light settings) to 58 s (26 atoms, 96 k-points, spin-polarised, light settings) on 4 vCPUs, summing to 5.4 min.", "r²SCAN single point (52 atoms, 48 k-points, spin-polarised, light settings): 4 s on one H100 GPU.", "r²SCAN relaxation, 2 runs (13 atoms, 300 k-points, spin-polarised): 75 s (7 steps) and 3.0 min (4 steps) on 4 vCPUs.", "r²SCAN relaxation, 2 runs (spin-polarised): 33 s (13 atoms, 648 k-points, 2 steps) and 78 s (26 atoms, 324 k-points, 3 steps) on 16 vCPUs (AMD EPYC).", "r²SCAN relaxation (26 atoms, 144 k-points, spin-polarised, 7 steps): 5 s on one H100 GPU.", "r²SCAN single point with band energies (26 atoms, 324 k-points, bands at 231 k-points, spin-polarised): 1.8 min on 16 vCPUs (AMD EPYC).", "Together these used 96 vCPU-minutes and 9 s of an H100."]}}